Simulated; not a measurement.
{"formula": "Sr2PdAuSb2", "space_group": "P-6m2", "property": "electric field gradients and quadrupole couplings", "method": {"name": "r²SCAN+rVV10", "program": "our DFT code", "known_error": "These runs use's own PAW data, which differ from the ground state's."}, "notes": ["The gradients are for atoms at rest. Vzz is the tensor's principal value of largest size. A coupling is the size of eQVzz/h, for the isotope's tabulated quadrupole moment Q (Stone, IAEA, INDC(NDS)-0833, 2021). A site's number counts its element's sites in the structure's order.", "Spin–orbit coupling is left out, which can move the gradients at and beside Au and Sb. In our tests it moved some heavy elements' by next to nothing, and Bi's in Bi₂Se₃ by over half."], "caution": "Some of these results are doubtful; see the notes after them.", "structure": {"cell": {"a": 4.593, "c": 8.999}, "sites": [["Sr", "2g", 0, 0, 0.2426], ["Pd", "1c", "1/3", "2/3", 0], ["Au", "1f", "2/3", "1/3", 0.5], ["Sb", "1d", "1/3", "2/3", 0.5], ["Sb", "1e", "2/3", "1/3", 0]], "relaxed_in": "r²SCAN+rVV10", "starting_structure": "a calculated one from the Open Quantum Materials Database"}, "values": {"sites": {"Sr": {"Vzz_1e21_V_per_m2": -0.59, "asymmetry": 0.0, "isotope": "87Sr", "quadrupole_coupling_size_MHz": 4.38, "highest_NQR_line_MHz": 0.729}, "Pd": {"Vzz_1e21_V_per_m2": 3.87, "asymmetry": 0.0, "isotope": "105Pd", "quadrupole_coupling_size_MHz": 61.8, "highest_NQR_line_MHz": 18.5}, "Au": {"Vzz_1e21_V_per_m2": 34.2, "asymmetry": 0.0, "Vzz_axis": "along c", "isotope": "197Au", "quadrupole_coupling_size_MHz": 452, "highest_NQR_line_MHz": 226}, "Sb1": {"Vzz_1e21_V_per_m2": -24.3, "asymmetry": 0.0, "isotope": "121Sb", "quadrupole_coupling_size_MHz": 319, "highest_NQR_line_MHz": 95.6}, "Sb2": {"Vzz_1e21_V_per_m2": -16.8, "asymmetry": 0.0, "isotope": "121Sb", "quadrupole_coupling_size_MHz": 221, "highest_NQR_line_MHz": 66.3}}}, "ground_state": {"method": "r²SCAN+rVV10", "program": "our DFT code", "energy_above_hull_meV_per_atom": 0, "magnetic_order": "none"}, "notes_on_the_results": {"notes": ["By Löwdin's projections in our DFT code, Au's d orbitals hold 9.67 electrons, and dxy + dx²−y² − (dxz + dyz)/2 − dz² is −0.08, with z along the axis of Vzz. These counts move charge from anions to cations, so they compare only between sites with like neighbours, and to about 0.03 electron. A positive imbalance makes Vzz more positive, but uneven p orbitals, which aren't counted, often outweigh it.", "The gradient at Pd is what is left of large parts that cancel. In our repeats of gradients over 0.3 × 10²¹ V/m² that passed our other checks, our DFT code's and VASP's sizes differed by over a quarter at 3 of 36 sites of Pd.", "The gradient at Au is less sure than the known error says. Those of linear gold(I) were 11 to 38% too small, and those of square-planar gold(III) up to 1.9 mm/s off, most of all where the measured one is near zero.", "At Sr, Pd, Sb1 and Sb2, a coarser mesh of k-points may change the gradient by up to a quarter, or by 0.04 × 10²¹ V/m² where it is small."]}, "run_times": {"this_property": ["Our DFT code, r²SCAN+rVV10 single point with electric field gradients (6 atoms, 2,916 k-points): 1.7 min on 4 vCPUs (Intel Xeon).", "Our DFT code, r²SCAN+rVV10 single point with electric field gradients on a coarser k-mesh as a check (6 atoms, 1,372 k-points): 52 s on 4 vCPUs (Intel Xeon).", "Our DFT code, r²SCAN+rVV10 single point (6 atoms, 726 k-points): 27 s on 4 vCPUs (AMD EPYC).", "Together these used 12 vCPU-minutes."]}}